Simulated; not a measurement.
{"formula": "C18H15Cl3O2", "space_group": "P-1", "property": "effective masses", "method": {"name": "r²SCAN+rVV10 without spin–orbit coupling or phonons, as the bare bands' conductivity masses, averaged over each edge's carriers at 300 K", "program": "The DFT code and BoltzTraP2 26.3.1"}, "notes": ["A carrier's mass is the harmonic mean over directions.", "The distance to the next band is the least at one k-point, among the states within 0.1 eV of the edge.", "Values are capped at 50 mₑ. A heavier mass is only rough, and the interpolation's noise can make it far too light.", "Coordinates of k are in the reciprocal axes of the conventional cell.", "The remaining notes are on the crystal's structure and ground state.", "In a crystal of molecules, the gap in r²SCAN+rVV10 was typically 35 to 45% narrower than by G₀W₀ in our tests."], "caution": "The crystal's structure or ground state is in some doubt; see the notes after the results.", "structure": {"cell": {"a": 8.997, "b": 11.237, "c": 10.511, "alpha": 116.5, "beta": 113.02, "gamma": 97.51}, "sites": [["C", "2i", 0.0323, 0.3731, 0.3216], ["C", "2i", 0.0507, 0.2911, 0.3903], ["C", "2i", 0.0861, 0.3513, 0.2083], ["C", "2i", 0.1198, 0.1866, 0.3444], ["C", "2i", 0.1559, 0.2475, 0.1618], ["C", "2i", 0.1719, 0.1629, 0.2283], ["C", "2i", 0.2402, 0.3245, 0.8159], ["C", "2i", 0.2393, 0.0504, 0.1749], ["C", "2i", 0.2767, 0.0066, 0.051], ["C", "2i", 0.295, 0.8862, 0.4555], ["C", "2i", 0.3184, 0.8764, 0.2244], ["C", "2i", 0.3338, 0.8914, 0.0096], ["C", "2i", 0.3104, 0.8351, 0.5562], ["C", "2i", 0.3369, 0.8243, 0.3317], ["C", "2i", 0.3533, 0.8257, 0.0988], ["C", "2i", 0.3677, 0.722, 0.5353], ["C", "2i", 0.3968, 0.7117, 0.3128], ["C", "2i", 0.4121, 0.6614, 0.4141], ["H", "2i", 0.0088, 0.3077, 0.4786], ["H", "2i", 0.0259, 0.5476, 0.6458], ["H", "2i", 0.0748, 0.416, 0.1562], ["H", "2i", 0.1327, 0.1225, 0.3974], ["H", "2i", 0.2006, 0.2351, 0.0764], ["H", "2i", 0.2603, 0.0574, 0.9828], ["H", "2i", 0.2467, 0.3427, 0.7249], ["H", "2i", 0.2502, 0.9739, 0.4727], ["H", "2i", 0.279, 0.884, 0.6525], ["H", "2i", 0.3655, 0.3702, 0.9273], ["H", "2i", 0.395, 0.7359, 0.0663], ["H", "2i", 0.3967, 0.759, 0.864], ["H", "2i", 0.379, 0.6807, 0.613], ["H", "2i", 0.4301, 0.6612, 0.2182], ["H", "2i", 0.4581, 0.574, 0.3969], ["O", "2i", 0.2608, 0.9855, 0.2586], ["O", "2i", 0.3665, 0.8494, 0.8894], ["Cl", "2i", 0.1024, 0.4056, 0.8752], ["Cl", "2i", 0.1608, 0.1358, 0.7285], ["Cl", "2i", 0.4424, 0.5934, 0.812]], "relaxed_in": "r²SCAN+rVV10", "starting_structure": "a measured one from the Crystallography Open Database"}, "values": {"electron_mass_mₑ": 5.2, "electron_masses_by_direction_mₑ": {"at 13° from b": 2.4, "at 23° from [011]": 7.2, "at 7° from the normal to the bc plane": "over 50"}, "electron_density_of_states_mass_mₑ": 6.5, "effective_density_of_conduction_states_at_300_K_per_cm3": 4.1e+20, "conduction_bottom_at": "zone-boundary point k = (0, 0.5, −0.5)", "distance_to_the_next_conduction_band_eV": 0.0, "hole_mass_mₑ": 3.7, "hole_masses_by_direction_mₑ": {"along b": 1.4, "at 15° from a": 16, "at 13° from the normal to the ab plane": 20}, "hole_density_of_states_mass_mₑ": 5.8, "effective_density_of_valence_states_at_300_K_per_cm3": 3.5e+20, "valence_top_at": "near k = (0.07, −0.45, 0.18)", "distance_to_the_next_valence_band_eV": 0.11}, "ground_state": {"method": "r²SCAN+rVV10", "program": "dft", "energy_above_hull_meV_per_atom": 191, "magnetic_order": "none"}, "notes_on_the_results": {"notes": ["Electrons, whose edge lies at the zone-boundary point k = (0, 0.5, −0.5): 2.37 mₑ at 13° from b, 7.15 at 23° from [011] and 51 at 7° from the normal to the bc plane, with a harmonic mean of 5.15. Their density-of-states mass, with all bands and valleys, is 6.46 mₑ. At the edge's own wavevector, the next band lies 0.20 eV higher. Among the states within 0.1 eV of the edge, that vertical distance falls to zero.", "The remaining notes are on the crystal's structure and ground state.", "Its volume ends 9% smaller and its cell's a ends 10% shorter than in the measured structure from which it began. The calculation leaves out thermal and zero-point expansion."], "on_the_method": {"known_error": "We have no test on crystals of molecules or on bands as narrow as its electrons' and holes', whose masses depend strongly on the functional, and whose real carriers often hop as small polarons."}}, "run_times": {"this_property": ["r²SCAN+rVV10 single point with band energies, 6 runs (76 atoms, 12 k-points): from 11 s (bands at 1 k-point) to 3.6 min (bands at 320 k-points) on 16 vCPUs, summing to 7.9 min.", "BoltzTraP2, band interpolation and Boltzmann transport (76 atoms, 8 bands, 548 irreducible k-points): 6 s on 4 vCPUs (AMD EPYC).", "Together these used 2.1 vCPU-hours."]}}